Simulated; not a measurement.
{"material": "amorphous Si₆₁B₂₀Ge₁₉ oxide", "family": "silicate glasses and oxynitrides", "design": {"base": "Si", "second": "Ge", "second_percent": 19, "third": "B", "third_percent": 20, "fourth": null, "fourth_percent": 0, "nitrogen": 0}, "nominal_atomic_percent": {"B": 6.9, "Ge": 6.55, "O": 65.52, "Si": 21.03}, "method": "One cell of this glass, which learned potentials quenched from the melt and DFT then relaxed. One cell's values scatter about the glass's. Springs kept the hot anions from pairing. So fast a quench leaves more disorder than a real glass has, and the composition may really crystallise or unmix. VASP then calculated the cells in r²SCAN+rVV10 at one k-point, without spin. A cell counts as relaxed if no force is over 0.15 eV/Å. A learned potential proposes how the ions follow a strain or a field, and directions in which it slides are pinned. That can leave one cell's modulus a fifth too high. The moduli are Voigt's averages, an upper bound. Neighbours are counted within 1.32 times the cation's usual distance to its three nearest anions, and their means are over the cations. The mean bond length averages each kind of bond's median. The formation energy is from the elements' crystals and molecules, whose runs had their own cutoff and k-meshes, with no correction. The electrons' responses are plain r²SCAN's. The spectrum is of independent electrons on a finer mesh, with the empty bands raised by HSE06's shift. Tauc's line is fitted where α is 30,000 to 100,000 per cm, and no gap is given where it ends well below the cells' lowest transitions. The index is at 633 nm, from ε∞ in a finite field, with that spectrum's dispersion.", "check_against_measurements": {"summary": "Against measurements on dense films and bulk glasses of oxides and oxynitrides, this method's mean error, and its root-mean-square error in a change, were: density 1% low and 5% (45 cases); Young's modulus 18% low and 21% (29 cases); index 1% high and 3% (34 cases); dielectric constant κ 3% low and 37% (76 cases); Tauc gap 13% low and 23% (31 cases, and 1 with no value). Over amorphous materials of all sorts, they were 1% high and 2% for 50 bond lengths, and 1% high and 13% for 53 coordination numbers. No formation energy or thermal conductivity was compared.", "properties": {"density": {"bar": "met", "least_change_taken_as_resolved": "12%"}, "Young's modulus": {"bar": "missed, with an error in a change of 21% (23% among films), against a bar of 11% and 64% for predicting no change", "least_change_taken_as_resolved": "26%"}, "refractive index": {"bar": "missed, with an error in a change of 4.1% among films, against a bar of 3.5% and 19% for predicting no change", "least_change_taken_as_resolved": "7%"}, "dielectric constant κ": {"bar": "missed, with an error in a change of 37% (45% among films), against a bar of 15% and 90% for predicting no change", "least_change_taken_as_resolved": "57%"}, "Tauc gap": {"bar": "missed, with an error in a change of 23%, against a bar of 9% and 39% for predicting no change", "least_change_taken_as_resolved": "26%"}, "mean bond length": {"bar": "missed, with an error in a change of 2.7% among films, against a bar of 2% and 22% for predicting no change", "least_change_taken_as_resolved": "4%"}, "mean coordination number": {"bar": "missed, with an error in a change of 13% (15% among films), against a bar of 10% and 69% for predicting no change", "least_change_taken_as_resolved": "17%"}}}, "atoms_in_the_cell": {"B": 8, "Ge": 6, "O": 66, "Si": 21}, "density_g_per_cm3": 2.45, "youngs_modulus_gpa": 48.548, "mean_coordination": 3.771, "mean_bond_length_angstrom": 1.598, "formation_energy_ev_per_atom": -2.631, "static_dielectric_constant": 4.05, "refractive_index": 1.498, "tauc_gap_ev": 6.236, "bulk_modulus_gpa": 33.254, "shear_modulus_gpa": 19.316, "electronic_dielectric_constant": 2.217, "hse06_gap_between_levels_at_gamma_ev": 5.919, "failures": [], "structure_from_the_learned_potential": {"cubic_cell_side_angstrom": 11.385, "positions_angstrom": {"B": [[5.608, 5.912, 4.234], [2.391, 3.52, 6.027], [0.496, 6.855, 9.168], [6.847, 6.574, 0.728], [1.233, 9.07, 10.114], [3.85, 7.998, 6.246], [8.904, 8.354, 2.235], [4.477, 0.706, 9.981]], "Ge": [[1.668, 11.095, 8.162], [4.497, 7.046, 1.887], [6.348, 8.223, 5.1], [8.382, 3.851, 8.179], [9.3, 5.92, 10.547], [11.04, 4.992, 1.606]], "O": [[6.542, 5.451, 1.488], [5.414, 4.565, 4.221], [7.716, 10.363, 10.382], [10.246, 5.361, 3.086], [10.385, 10.761, 0.828], [3.199, 6.981, 6.884], [7.912, 3.609, 4.473], [7.462, 0.264, 6.187], [6.819, 1.237, 11.172], [0.794, 7.195, 5.997], [9.863, 9.082, 10.23], [2.464, 3.044, 0.909], [9.932, 4.774, 0.291], [9.069, 5.807, 5.293], [3.099, 3.372, 9.722], [5.123, 10.892, 5.519], [8.542, 5.283, 9.143], [0.512, 1.414, 0.237], [1.938, 4.803, 6.068], [3.159, 3.022, 7.055], [1.549, 1.348, 2.728], [3.279, 5.72, 1.814], [2.84, 0.151, 4.622], [5.199, 8.11, 6.416], [5.852, 7.533, 0.846], [3.986, 1.323, 11.104], [7.485, 3.657, 0.035], [6.92, 0.058, 3.6], [8.411, 7.273, 2.947], [7.731, 8.988, 5.81], [7.945, 6.802, 11.327], [9.526, 3.672, 6.814], [5.181, 10.931, 10.141], [0.824, 6.221, 1.171], [6.632, 6.48, 4.928], [10.091, 0.218, 9.782], [2.108, 2.745, 4.934], [1.692, 10.295, 9.712], [9.33, 1.815, 0.235], [0.363, 0.785, 5.05], [0.172, 3.401, 2.003], [3.091, 10.812, 7.203], [8.757, 10.144, 7.971], [9.993, 8.196, 1.401], [5.847, 2.022, 4.871], [6.016, 9.021, 3.545], [9.736, 10.565, 5.54], [10.44, 7.775, 4.235], [8.311, 9.564, 2.315], [0.287, 10.613, 7.232], [4.892, 3.76, 0.291], [1.521, 7.289, 3.469], [0.985, 5.951, 8.252], [4.308, 1.28, 8.748], [7.221, 4.396, 6.935], [6.364, 2.988, 2.409], [3.088, 8.108, 1.573], [6.173, 10.487, 1.235], [0.767, 8.938, 0.019], [10.773, 6.662, 9.941], [1.682, 1.417, 8.534], [4.768, 6.807, 3.62], [0.707, 9.585, 4.789], [3.24, 8.957, 5.452], [1.224, 8.026, 9.242], [8.208, 2.454, 9.209]], "Si": [[10.476, 0.72, 11.304], [11.32, 10.729, 5.642], [8.401, 10.336, 6.404], [1.726, 1.288, 4.33], [3.612, 2.907, 11.2], [6.388, 3.284, 4.012], [6.32, 0.487, 5.053], [6.835, 10.126, 2.673], [8.004, 2.265, 10.821], [8.431, 4.406, 5.788], [3.55, 10.553, 5.677], [3.05, 2.308, 8.487], [2.07, 6.85, 2.001], [1.172, 2.271, 1.46], [6.285, 3.899, 1.079], [1.756, 6.22, 6.833], [9.085, 10.319, 9.525], [10.589, 9.236, 0.305], [9.508, 6.512, 3.913], [0.606, 7.979, 4.608], [6.464, 11.037, 11.125]]}}, "structure_relaxed_by_dft": {"cubic_cell_side_angstrom": 11.369, "positions_angstrom": {"B": [[5.586, 5.889, 4.251], [2.389, 3.528, 5.993], [0.491, 6.843, 9.153], [6.841, 6.574, 0.751], [1.237, 9.059, 10.091], [3.848, 7.972, 6.236], [8.897, 8.335, 2.231], [4.468, 0.71, 9.955]], "Ge": [[1.657, 11.084, 8.142], [4.494, 7.071, 1.937], [6.342, 8.199, 5.077], [8.369, 3.83, 8.167], [9.287, 5.912, 10.541], [11.027, 4.981, 1.619]], "O": [[6.531, 5.449, 1.511], [5.383, 4.544, 4.229], [7.721, 10.365, 10.369], [10.239, 5.35, 3.101], [10.388, 10.74, 0.824], [3.199, 6.956, 6.878], [7.886, 3.606, 4.459], [7.445, 0.268, 6.192], [6.795, 1.244, 11.164], [0.792, 7.212, 6.006], [9.859, 9.064, 10.212], [2.46, 3.061, 0.906], [9.914, 4.763, 0.307], [9.058, 5.794, 5.301], [3.085, 3.379, 9.697], [5.119, 10.852, 5.504], [8.554, 5.26, 9.128], [0.522, 1.419, 0.224], [1.919, 4.806, 6.038], [3.152, 3.036, 7.03], [1.563, 1.333, 2.709], [3.294, 5.725, 1.826], [2.839, 0.149, 4.617], [5.2, 8.091, 6.397], [5.852, 7.543, 0.892], [3.977, 1.335, 11.077], [7.482, 3.664, 0.042], [6.921, 0.044, 3.604], [8.395, 7.253, 2.939], [7.725, 8.978, 5.779], [7.929, 6.793, 11.317], [9.508, 3.632, 6.795], [5.172, 10.916, 10.117], [0.833, 6.203, 1.175], [6.637, 6.454, 4.912], [10.102, 0.212, 9.757], [2.124, 2.749, 4.898], [1.684, 10.296, 9.698], [9.315, 1.798, 0.236], [0.369, 0.804, 5.041], [0.167, 3.383, 2.012], [3.084, 10.782, 7.193], [8.751, 10.117, 7.952], [9.988, 8.172, 1.397], [5.823, 2.008, 4.865], [6.002, 8.992, 3.517], [9.713, 10.571, 5.515], [10.412, 7.773, 4.24], [8.309, 9.549, 2.311], [0.278, 10.599, 7.21], [4.891, 3.771, 0.271], [1.506, 7.268, 3.477], [0.98, 5.931, 8.242], [4.289, 1.283, 8.72], [7.203, 4.382, 6.927], [6.339, 2.978, 2.402], [3.079, 8.123, 1.612], [6.165, 10.47, 1.227], [0.783, 8.909, 0.019], [10.764, 6.656, 9.944], [1.664, 1.43, 8.493], [4.729, 6.805, 3.677], [0.702, 9.586, 4.765], [3.232, 8.93, 5.439], [1.213, 8.025, 9.208], [8.192, 2.436, 9.2]], "Si": [[10.473, 0.717, 11.282], [11.297, 10.729, 5.62], [8.389, 10.322, 6.389], [1.734, 1.291, 4.312], [3.605, 2.922, 11.177], [6.361, 3.269, 4.004], [6.308, 0.476, 5.051], [6.829, 10.106, 2.661], [7.989, 2.264, 10.815], [8.417, 4.388, 5.779], [3.545, 10.525, 5.665], [3.037, 2.319, 8.457], [2.071, 6.842, 2.011], [1.178, 2.269, 1.454], [6.273, 3.903, 1.079], [1.748, 6.211, 6.824], [9.085, 10.303, 9.504], [10.59, 9.211, 0.304], [9.488, 6.502, 3.92], [0.598, 7.977, 4.608], [6.454, 11.025, 11.104]]}}, "run_times": ["melt and quench on the learned potential PET-MAD-S 1.6 (with VASP's single points, to correct its pressure), 6 runs (99 to 101 atoms): 4,199 to 6,464 s each on 4 vCPUs (AMD EPYC, Intel Xeon).", "r²SCAN+rVV10 relaxation in VASP, 6 runs (99 to 101 atoms): 547 to 1,385 s each on 16 vCPUs (AMD EPYC, Intel Xeon).", "r²SCAN response to a field in VASP, 4 runs (99 to 101 atoms): 938 to 2,203 s each on 16 vCPUs (AMD EPYC, Intel Xeon).", "r²SCAN response to a field in VASP (again, by damped steps, as the Born charges had missed their sum rule), 3 runs (99 to 101 atoms): 1,450 to 3,443 s each on 16 vCPUs (AMD EPYC, Intel Xeon).", "r²SCAN+rVV10 force constants in VASP, 4 runs (99 to 101 atoms): 1,086 to 1,916 s each on 16 vCPUs (AMD EPYC).", "r²SCAN+rVV10 elastic constants in VASP, 6 runs (99 to 101 atoms): 1,803 to 2,702 s each on 16 vCPUs (AMD EPYC).", "HSE06 levels in VASP, 4 runs (99 to 101 atoms): 150 to 242 s each on 16 vCPUs (AMD EPYC, Intel Xeon).", "r²SCAN optical spectrum in VASP, 4 runs (99 to 101 atoms): 560 to 832 s each on 16 vCPUs (AMD EPYC)."]}